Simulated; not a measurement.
{"formula": "Cu2Ga", "space_group": "P-62m", "property": "relaxed structure and formation energy", "method": {"name": "r²SCAN", "program": "dft", "known_error": "On alloys and other crystals with few anions or none in our tests, it missed measured formation enthalpies by 0.05 eV per atom and volumes by 1.5% on average. Its competing phases and elements may have used any of our builds. Put on one zero, their energies agreed within 0.13 meV per atom in nine of ten, but about one magnetic run in fifty ended in another state."}, "notes": ["A learned potential took the relaxation's first steps, and DFT finished it. No distortion of lower symmetry was looked for, except any that an order of spins or orbitals brings, so the crystal may be unstable against one.", "The hull is built from a list of measured and predicted phases of these elements, in the same method. Most of those were relaxed by a learned potential and then loosely by DFT, which in a few left the potential's cell as it was.", "In our tests the cohesive energies of 22 transition metals missed by 0.4 eV per atom on average, and a compound carries its elements' errors in proportion.", "The states at the Fermi level are averaged over about 0.1 eV.", "A label such as Cu1 counts that element's sites, in the structure's order.", "The formation energy is relative to fcc Cu and α-Ga."], "values": {"formation_energy_eV_per_atom": -0.084, "energy_above_hull_meV_per_atom": 34, "cohesive_energy_eV_per_atom": 3.63, "band_gap_eV": 0.0, "states_at_fermi_level_per_eV_per_atom": 0.26, "unenhanced_sommerfeld_coefficient_mJ_per_K2_per_mol_of_atoms": 0.6, "density_g_per_cm3": 8.67, "volume_Å3_per_atom": 12.56, "magnetic_order": "none", "dimensions_of_bonding": 3, "is_polar": false, "nearest_neighbours_Å": {"Cu–Ga": 2.45}, "neighbours": {"Cu1": "5 Ga (1 at 2.55 and 4 at 2.61 Å) and 8 Cu (2 at 2.63, 2 at 2.69 and 4 at 2.72 Å)", "Cu2": "4 Ga (2 at 2.45 and 2 at 2.52 Å) and 8 Cu (2 at 2.63, 2 at 2.69 and 4 at 2.72 Å) [anticuboctahedron]", "Ga1": "9 Cu (6 at 2.52 and 3 at 2.55 Å) and 2 Ga at 2.63 Å", "Ga2": "9 Cu (3 at 2.45 and 6 at 2.61 Å) and 2 Ga at 2.63 Å"}, "lowest_mixture_of_other_formulas": [{"formula": "Cu9Ga4", "space_group": "P-43m", "share_of_atoms": 0.754, "formation_energy_eV_per_atom": -0.118, "structure_is_from": "the Materials Project"}, {"formula": "Cu10Ga7", "space_group": "C2/m", "share_of_atoms": 0.246, "formation_energy_eV_per_atom": -0.121, "structure_is_by_analogy": true}], "energy_above_that_mixture_meV_per_atom": 34}, "structure": {"cell": {"a": 7.045, "c": 2.63}, "sites": [["Cu", "3f", 0.3621, 0, 0], ["Cu", "3g", 0.6947, 0, 0.5], ["Ga", "1a", 0, 0, 0], ["Ga", "2d", "1/3", "2/3", 0.5]], "relaxed_in": "r²SCAN", "before_relaxation": {"source": "a calculated one from the Alexandria database", "space_group": "P-62m", "cell": {"a": 7.104, "c": 2.697}, "sites": [["Cu", "3f", 0.3616, 0, 0], ["Cu", "3g", 0.6946, 0, 0.5], ["Ga", "1a", 0, 0, 0], ["Ga", "2d", "1/3", "2/3", 0.5]]}}, "notes_on_the_results": {"notes": ["Another structure of this formula, one built by analogy in space group Cmc2_1, lies 10 meV per atom above the crystal.", "The relaxed crystal is itself among the listed phases, one built by analogy with a form of Ag₂Ga.", "No lower state came from starting with parallel spins."]}, "run_times": {"relaxation_and_ground_state": ["The learned potential PET-MAD, first guess at the structure, which DFT may not use (9 atoms): 14 s on 4 vCPUs (AMD EPYC).", "r²SCAN single point, 5 runs (9 atoms): from 9 s (325 k-points, light settings) to 22 s (931 k-points) on 4 vCPUs (AMD EPYC), summing to 77 s.", "r²SCAN relaxation (9 atoms, 378 k-points, 6 steps): 29 s on 4 vCPUs (AMD EPYC).", "r²SCAN relaxation (9 atoms, 931 k-points, 5 steps): 12 s on 16 vCPUs (AMD EPYC).", "r²SCAN single point with band energies (9 atoms, 540 k-points, bands at 200 k-points): 13 s on 16 vCPUs (AMD EPYC).", "Together these used 15 vCPU-minutes."]}}